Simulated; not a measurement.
{"formula": "Cu14AuSn", "space_group": "Amm2", "property": "Bader charges", "method": {"name": "r²SCAN, with Bader's analysis of the density", "program": "our DFT code", "known_error": "In our tests on over 100 crystals, our DFT code's and VASP's mean charges of an element differed by 0.01 e in the median, and by about 0.3 e at most, in perchlorates, where our DFT code's match a calculation with all the electrons."}, "notes": ["Sites are numbered by element in the order of the structure's list, and are given only where an element's atoms differ by 0.05 e or more.", "A Bader charge is not an oxidation state: in a salt it's usually smaller, and in an alloy it also counts how the atoms share the space.", "Our own script averages the atoms' charges, and gives any maximum of the density on a bond between two like atoms of a non-metal or metalloid to those atoms.", "Electrons between the atoms, as in an electride, count as an atom's unless the density has a maximum there.", "The values leave out spin–orbit coupling."], "structure": {"cell": {"a": 8.478, "b": 5.317, "c": 8.937}, "sites": [["Cu", "2a", 0, 0, 0], ["Cu", "2a", 0, 0, 0.4995], ["Cu", "4c", 0.24, 0, 0.1666], ["Cu", "4c", 0.2411, 0, 0.6671], ["Cu", "4d", 0, 0.2502, 0.2474], ["Cu", "4e", 0.5, 0.249, 0.0918], ["Cu", "8f", 0.2341, 0.2488, 0.9222], ["Au", "2b", 0.5, 0, 0.8424], ["Sn", "2b", 0.5, 0, 0.3422]], "relaxed_in": "r²SCAN", "starting_structure": "a calculated one from the Alexandria database"}, "values": {"mean_charges_e": {"Cu": 0.02, "Au": -0.69, "Sn": 0.48}, "charges_of_unlike_sites_e": {"Cu1": -0.01, "Cu2": 0.01, "Cu3": -0.03, "Cu4": 0.05, "Cu5": 0.01, "Cu6": 0.04, "Cu7": 0.02}, "mean_basin_volumes_Å3": {"Cu": 12.0, "Au": 18.0, "Sn": 15.8}}, "ground_state": {"method": "r²SCAN", "program": "our DFT code", "energy_above_hull_meV_per_atom": 66, "magnetic_order": "none"}, "run_times": {"this_property": ["Our DFT code, r²SCAN single point with Bader charges (16 atoms, 1,024 k-points): 2.6 min on 16 vCPUs (Intel Xeon)."]}}